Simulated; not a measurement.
{"material": "amorphous SiO₂/largely crystalline HfO₂ with an oxide layer of 50% Lu and 50% Pm", "family": "dipole layers between amorphous silica and largely crystalline hafnia", "design": {"dopant": "Lu", "codopant": "Pm", "share": 50}, "added_cations_1e14_per_cm2": {"Lu": 3.63, "Pm": 3.63}, "method": "Learned potentials made this structure. NEP89 quenched the two films, and PET-MAD relaxed them, and then, with every mass set to 25 u, melted the middle of the stack at 5000 K, held it at 3200 K for 4.5 ps, cooled it to 1400 K in 9 ps and then to 100 K, and relaxed it. r²SCAN in our DFT code at 500 eV (PAW, Γ point, dipole correction) then relaxed it for up to 12 steps, towards 0.12 eV/Å. Atoms tagged 0 stayed where the potentials put them, and those tagged 2 moved as one body. The undoped stacks' and crystalline oxides' values were calculated beforehand in our DFT code, with the same PAW files. A threshold shift is the vacuum step of a blank, which is the same stack with a layer of HfO₂, less this stack's. The learned potential is poor for open 4f shells, so it melted La in place of Pm, and only the DFT relaxation tells the two apart. There Pm is trivalent, with its 4f electrons held in the core, so their levels are left out of the gap.", "check_against_measurements": "This method missed its check: for six elements, differences between mean shifts were 0.32 V off, where 0.25 was allowed and predicting no change gives 0.44. That supports a large change's direction, and not its size. The other quantities are unchecked. No measured shift was compared for Lu. No measured shift was compared for Pm.", "limits": "There is no silicon channel, gate metal or fixed charge, and the layer was put at the interface by hand. The potentials have no explicit long-range electrostatics. PET-MAD's energies favour large dipoles more than r²SCAN's do, so it probably exaggerates differences between layers. The slab's free faces can set its gap. The melt's height is fixed by an assumed volume for each oxide, which the added thickness mostly repeats.", "note": "This is one small glass. Its step scatters from glass to glass by 0.6 to 1.2 V, depending on the layer, so only the mean of many is a prediction. A state's shares are as our DFT code divides it among the atoms, and another division would give other shares.", "caution": "Some of these results are doubtful; see the notes after them.", "zero_of_the_shifts": "The blank only adds HfO₂ to HfO₂, which should shift nothing, yet its vacuum step lies 0.26 ± 0.05 V from that of the stack with no layer, for an unknown cause. So the zero of these shifts is unsure by about that much, and those from the blank were mostly more negative than the measured ones.", "threshold_shift_of_all_cells_V": {"mean": -0.48, "standard_error": 0.073, "cells": 127, "mean_from_the_stack_with_no_layer": -0.215}, "r2SCAN": {"vacuum_step_hafnia_less_silica_eV": -3.052, "slab_gap_eV": 2.192, "highest_filled_state_shares": {"O": 0.94, "Si": 0.06, "Hf": 0.0, "Pm": 0.0, "Lu": 0.0}, "lowest_empty_state_shares": {"O": 0.39, "Si": 0.0, "Hf": 0.61, "Pm": 0.0, "Lu": 0.0}, "threshold_shift_V": 1.128, "largest_force_left_eV_per_angstrom": 0.512, "dopants": {"Lu": {"effective_coordination_number": 4.79, "oxygen_bond_angstrom": 2.195, "share_of_its_oxygens_on_Si": 0.47, "share_of_its_oxygens_on_Hf": 0.35}, "Pm": {"effective_coordination_number": 5.36, "oxygen_bond_angstrom": 2.357, "share_of_its_oxygens_on_Si": 0.29, "share_of_its_oxygens_on_Hf": 0.62}}, "Si_O_Si_bridges": 42, "oxygens_on_one_Si": 11, "O_O_bonds": 0}, "structure_from_the_learned_potentials": {"cell_angstrom": [10.5, 10.5, 29.0], "elements": "O O O O O Si O Si O O O O Si O Si O Si O Si O O O O Si O Si Si Si O Si O O O Si O Si Si O Si Si O O Si O O Si O Si O O O O O O O Si Si O O O O Si O O O O O O Si O O Si O O O O Hf O Hf Hf Hf Hf O O O O O O O Hf O O O O O O Hf O Hf Hf O O O O O O Hf O O O O Hf O Hf O O O Hf O Hf O O O O Hf O O O O O Hf Hf Hf O O Hf Hf O O Hf O Hf Hf Hf O Pm O Pm O O O O Lu Lu O Lu Pm O O O O Pm O Lu", "tags": "11101000101010011001111111101001000111111101001000110011101000000100001011211122222121222121112122121111212211212121222222112212221211111211211211111111111111111111", "positions_angstrom": [[3.419, 1.995, 9.969], [2.382, 7.767, 9.98], [7.385, 8.312, 11.883], [7.817, 4.798, 8.049], [0.832, 2.941, 9.716], [1.522, 1.25, 6.298], [5.402, 3.393, 7.792], [4.64, 0.647, 6.429], [6.889, 0.109, 12.98], [2.52, 8.545, 5.478], [4.169, 4.978, 9.782], [1.077, 5.396, 6.779], [4.294, 0.671, 9.534], [9.558, 6.74, 8.01], [8.636, 4.002, 6.893], [7.432, 9.472, 9.59], [2.324, 7.386, 11.545], [3.071, 0.876, 6.184], [10.462, 2.067, 8.652], [1.787, 8.438, 12.627], [1.519, 5.972, 11.667], [7.854, 6.914, 9.796], [4.663, 9.438, 13.348], [9.173, 4.232, 11.598], [8.982, 0.046, 11.518], [1.027, 5.25, 13.018], [5.224, 0.194, 12.508], [1.106, 8.886, 6.195], [5.515, 7.344, 10.252], [4.436, 5.568, 5.797], [0.708, 10.421, 5.735], [9.38, 0.945, 9.15], [4.964, 9.688, 5.796], [10.241, 6.297, 6.591], [1.336, 2.779, 5.692], [8.106, 9.578, 12.599], [4.827, 5.987, 10.92], [6.843, 1.555, 9.994], [1.986, 2.374, 10.739], [7.972, 0.522, 9.869], [3.831, 6.854, 11.987], [9.351, 4.891, 10.126], [2.011, 4.146, 6.325], [0.154, 6.434, 13.772], [1.316, 8.785, 7.822], [4.153, 4.334, 8.277], [0.992, 1.196, 11.413], [5.995, 3.208, 6.268], [0.04, 7.7, 5.813], [4.352, 5.691, 7.418], [10.487, 4.086, 12.607], [8.982, 1.898, 16.165], [7.597, 3.036, 6.162], [9.241, 5.176, 5.923], [3.018, 10.183, 9.338], [10.001, 1.376, 12.051], [6.958, 8.09, 10.319], [9.753, 3.099, 7.634], [5.481, 4.992, 11.976], [5.626, 4.54, 5.403], [3.855, 8.33, 7.717], [4.02, 8.399, 6.087], [4.667, 7.1, 5.351], [5.421, 1.825, 5.664], [1.115, 1.322, 7.843], [4.968, 0.006, 10.898], [2.792, 3.655, 7.678], [5.012, 0.698, 8.014], [2.661, 8.774, 8.739], [3.067, 4.83, 5.283], [2.479, 3.372, 11.866], [8.626, 5.834, 8.979], [7.987, 8.229, 18.551], [1.543, 2.954, 16.494], [2.146, 2.25, 23.716], [9.34, 7.263, 15.942], [3.835, 9.738, 19.546], [2.129, 8.596, 20.048], [7.396, 8.648, 23.289], [2.145, 6.062, 22.194], [0.396, 8.649, 23.291], [0.396, 3.398, 23.291], [7.396, 7.175, 21.901], [3.838, 0.683, 18.066], [0.395, 9.9, 21.706], [0.476, 0.741, 18.014], [0.397, 1.927, 21.901], [5.647, 7.503, 23.715], [0.396, 4.65, 21.708], [5.568, 1.869, 18.278], [9.144, 9.942, 23.662], [2.182, 5.863, 20.104], [2.106, 3.369, 19.522], [5.538, 8.614, 19.578], [9.145, 2.25, 23.715], [9.142, 0.256, 19.946], [3.897, 8.648, 23.292], [7.395, 1.925, 21.901], [8.53, 6.294, 14.188], [5.645, 6.062, 22.193], [8.247, 5.212, 12.484], [7.503, 5.618, 17.784], [5.56, 3.314, 19.797], [8.916, 4.547, 15.084], [2.146, 7.501, 23.717], [9.13, 5.714, 19.975], [5.645, 0.812, 22.19], [9.146, 7.501, 23.716], [5.623, 0.601, 20.027], [3.594, 5.819, 17.939], [3.894, 4.648, 21.71], [2.086, 7.223, 18.56], [7.395, 9.899, 21.705], [3.922, 4.508, 19.513], [3.894, 9.898, 21.708], [0.293, 8.314, 18.28], [2.143, 9.943, 23.665], [2.145, 0.813, 22.192], [0.396, 7.176, 21.902], [9.146, 0.813, 22.19], [5.646, 2.252, 23.716], [5.645, 4.694, 23.667], [5.911, 1.832, 16.26], [7.386, 3.011, 18.201], [7.396, 3.397, 23.291], [3.896, 1.926, 21.902], [0.577, 5.747, 17.966], [3.895, 7.174, 21.905], [7.394, 4.649, 21.708], [2.143, 4.693, 23.668], [7.27, 4.572, 19.55], [9.146, 6.062, 22.192], [9.249, 6.865, 17.822], [7.288, 0.393, 18.004], [3.483, 8.494, 17.942], [0.54, 9.899, 19.578], [2.231, 1.954, 18.097], [9.145, 4.691, 23.664], [2.138, 0.64, 20.012], [7.23, 9.697, 19.636], [5.646, 9.943, 23.664], [0.428, 4.578, 19.63], [9.014, 1.629, 18.084], [3.896, 3.397, 23.292], [9.027, 2.59, 11.488], [0.976, 8.329, 14.665], [4.627, 4.33, 14.97], [5.606, 7.313, 17.649], [8.859, 8.993, 13.877], [5.739, 8.692, 15.88], [3.999, 3.242, 17.805], [4.844, 1.641, 13.058], [2.931, 4.777, 16.027], [10.443, 2.993, 14.939], [10.108, 1.343, 13.644], [4.234, 3.597, 12.954], [6.794, 3.968, 15.853], [2.914, 7.032, 15.262], [5.659, 5.797, 19.945], [6.644, 6.34, 14.786], [9.766, 3.106, 19.173], [6.976, 10.494, 15.49], [1.866, 4.495, 14.183], [4.773, 7.534, 14.212]]}, "structure_after_r2SCAN": {"cell_angstrom": [10.5, 10.5, 29.0], "elements": "O O O O O Si O Si O O O O Si O Si O Si O Si O O O O Si O Si Si Si O Si O O O Si O Si Si O Si Si O O Si O O Si O Si O O O O O O O Si Si O O O O Si O O O O O O Si O O Si O O O O Hf O Hf Hf Hf Hf O O O O O O O Hf O O O O O O Hf O Hf Hf O O O O O O Hf O O O O Hf O Hf O O O Hf O Hf O O O O Hf O O O O O Hf Hf Hf O O Hf Hf O O Hf O Hf Hf Hf O Pm O Pm O O O O Lu Lu O Lu Pm O O O O Pm O Lu", "tags": "11101000101010011001111111101001000111111101001000110011101000000100001011211122222121222121112122121111212211212121222222112212221211111211211211111111111111111111", "positions_angstrom": [[3.351, 2.023, 9.944], [2.44, 7.748, 9.955], [7.435, 8.34, 11.941], [7.817, 4.798, 8.049], [0.799, 2.963, 9.716], [1.522, 1.25, 6.298], [5.402, 3.393, 7.792], [4.64, 0.647, 6.429], [6.819, 0.192, 12.975], [2.52, 8.545, 5.478], [4.168, 4.986, 9.781], [1.077, 5.396, 6.779], [4.235, 0.721, 9.484], [9.558, 6.74, 8.01], [8.636, 4.002, 6.893], [7.385, 9.48, 9.671], [2.287, 7.399, 11.507], [3.071, 0.876, 6.184], [10.462, 2.067, 8.652], [1.845, 8.528, 12.549], [1.332, 6.087, 11.573], [7.818, 6.922, 9.757], [4.62, 9.618, 13.369], [9.038, 4.332, 11.544], [8.902, 0.164, 11.498], [0.836, 5.432, 12.948], [5.176, 0.319, 12.438], [1.106, 8.886, 6.195], [5.519, 7.309, 10.45], [4.436, 5.568, 5.797], [0.708, 10.421, 5.735], [9.378, 0.943, 9.144], [4.964, 9.688, 5.796], [10.241, 6.297, 6.591], [1.336, 2.779, 5.692], [8.069, 9.704, 12.596], [4.788, 5.915, 10.99], [6.842, 1.587, 9.951], [1.933, 2.396, 10.74], [7.958, 0.544, 9.858], [3.724, 6.752, 12.029], [9.395, 4.927, 10.089], [2.011, 4.146, 6.325], [-0.061, 6.609, 13.657], [1.316, 8.785, 7.822], [4.153, 4.334, 8.277], [0.909, 1.258, 11.456], [5.995, 3.208, 6.268], [0.04, 7.7, 5.813], [4.352, 5.691, 7.418], [10.305, 4.232, 12.616], [8.347, 2.49, 15.989], [7.597, 3.036, 6.162], [9.241, 5.176, 5.923], [2.996, 10.189, 9.341], [9.904, 1.503, 12.048], [6.958, 8.072, 10.38], [9.753, 3.099, 7.634], [5.358, 4.856, 12.04], [5.626, 4.54, 5.403], [3.855, 8.33, 7.717], [4.02, 8.399, 6.087], [4.667, 7.1, 5.351], [5.421, 1.825, 5.664], [1.115, 1.322, 7.843], [4.926, 0.125, 10.872], [2.792, 3.655, 7.678], [5.012, 0.698, 8.014], [2.661, 8.774, 8.739], [3.067, 4.83, 5.283], [2.417, 3.396, 11.866], [8.626, 5.834, 8.979], [7.273, 8.736, 18.362], [0.943, 3.445, 16.393], [1.482, 2.794, 23.541], [8.945, 7.538, 15.778], [3.184, 10.264, 19.373], [1.467, 9.135, 19.886], [6.732, 9.192, 23.114], [1.48, 6.605, 22.019], [-0.269, 9.193, 23.117], [-0.268, 3.941, 23.116], [6.732, 7.719, 21.726], [3.182, 1.177, 17.859], [-0.269, 10.443, 21.532], [-0.207, 1.299, 17.89], [-0.268, 2.47, 21.727], [4.982, 8.047, 23.54], [-0.268, 5.193, 21.534], [4.908, 2.414, 18.057], [8.479, 10.486, 23.488], [1.5, 6.392, 19.959], [1.409, 3.888, 19.389], [4.884, 9.153, 19.519], [8.48, 2.794, 23.54], [8.46, 0.774, 19.771], [3.232, 9.192, 23.118], [6.73, 2.469, 21.726], [8.26, 6.654, 13.902], [4.98, 6.605, 22.018], [8.089, 5.394, 12.284], [6.846, 6.112, 17.597], [4.936, 3.84, 19.62], [8.537, 4.936, 14.896], [1.481, 8.045, 23.543], [8.464, 6.268, 19.821], [4.98, 1.356, 22.016], [8.481, 8.045, 23.542], [4.969, 1.148, 19.835], [3.011, 6.334, 17.894], [3.229, 5.191, 21.535], [1.435, 7.736, 18.42], [6.731, 10.442, 21.531], [3.27, 5.001, 19.406], [3.229, 10.442, 21.533], [-0.381, 8.836, 18.167], [1.479, 10.487, 23.491], [1.48, 1.356, 22.017], [-0.269, 7.72, 21.727], [8.481, 1.357, 22.015], [4.981, 2.796, 23.541], [4.98, 5.237, 23.493], [5.196, 2.441, 16.065], [6.716, 3.53, 17.982], [6.731, 3.941, 23.117], [3.231, 2.469, 21.728], [-0.074, 6.261, 17.85], [3.231, 7.718, 21.73], [6.729, 5.192, 21.533], [1.478, 5.236, 23.494], [6.66, 5.064, 19.375], [8.481, 6.606, 22.018], [8.62, 7.395, 17.646], [6.599, 0.903, 17.755], [2.872, 8.98, 17.829], [-0.132, 10.429, 19.41], [1.578, 2.456, 17.979], [8.48, 5.235, 23.49], [1.488, 1.167, 19.846], [6.574, 10.242, 19.429], [4.982, 10.487, 23.49], [-0.268, 5.08, 19.463], [8.317, 2.142, 17.872], [3.231, 3.941, 23.118], [8.925, 2.692, 11.462], [0.702, 8.531, 14.418], [4.346, 4.978, 14.968], [4.971, 7.758, 17.761], [8.952, 9.091, 13.749], [5.153, 8.932, 15.899], [3.306, 3.748, 17.703], [4.793, 1.69, 13.215], [2.533, 5.194, 15.969], [9.968, 3.314, 14.806], [9.95, 1.514, 13.642], [3.999, 3.717, 13.142], [6.504, 4.514, 15.767], [2.457, 7.318, 15.285], [5.041, 6.31, 19.811], [6.394, 6.714, 14.49], [8.959, 3.662, 19.06], [5.818, 10.951, 15.24], [1.768, 4.712, 14.041], [4.436, 7.647, 14.234]]}, "notes_on_the_results": {"known_limit": "Where our DFT code holds a lanthanide's 4f shell in the core, it uses pslibrary's PAW files with an added f projector. That projector was set by agreement with VASP, so a repeat in VASP isn't wholly independent. "}, "run_times": ["melt and quench of 2 cells with the learned potential PET-MAD, 64 runs (164 atoms): 2,799 to 5,466 s each on 4 vCPUs (AMD EPYC, Intel Xeon).", "r²SCAN relaxation in our DFT code, 128 runs (164 atoms): 192 to 1,588 s each on 16 vCPUs (AMD EPYC, Intel Xeon).", "HSE06 single point in our DFT code, 4 runs (164 atoms): 889 to 1,066 s each on 16 vCPUs (Intel Xeon)."]}